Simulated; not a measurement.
{"property": "capture of carriers at a defect's level", "host": "monoclinic ZrO₂", "formula": "ZrO2", "space_group": "P2_1/c", "defect": "an interstitial N", "symbol": "N_i", "level": "(-1/-2)", "series": ["Capture at the levels of N_i in monoclinic ZrO₂", "Capture at the (-1/-2) level of N_i in monoclinic ZrO₂, alone and with a neighbouring defect", "Capture at the (-1/-2) level of interstitials in monoclinic ZrO₂", "Capture at the (-1/-2) level of interstitial N, in several hosts"], "method": "Every value is calculated by DFT, and not measured, in our plane-wave PAW DFT code. Each is under its method's name: the screened hybrid HSE06; DD-r²SCAN, which is r²SCAN with a share of 1/ε∞ = 0.206 of unscreened exact exchange; the middle-range hybrid HISS; or plain r²SCAN, whose gap is too narrow. The cell has 144 sites, on r²SCAN's lattice, with one mean-value k-point and smooth cutoffs centred on 510 eV (HSE06 and HISS) and 540 eV (DD-r²SCAN and r²SCAN). Each charge's start came from a search of many sites, shapes and spins in r²SCAN and HSE06. HSE06 relaxed those starts. To find two states that a downhill path joins, one charge's structure is then given the other charge and relaxed. Each method relaxed both states at those spins, and followed each along the line through the minima, with closed shells kept unpolarised. Lower electronic states were searched for at both minima's structures, and not at the other points. The points take a looser SCF tolerance than the default, which moved a test's energy by under 0.2 meV. Where the carrier leaves its orbital on the defect, the difference of the two curves is extended as a straight line. Levels have Kumagai and Oba's correction (Phys. Rev. B 89, 195205), and count from that method's own band edges. The ions beyond the cell are added, as a second vibration that a point charge displaces, to the relaxation energies, Huang–Rhys factors, light, barriers and cross-sections. Cross-sections follow Alkauskas, Yan and Van de Walle (Phys. Rev. B 90, 075202), on each method's anharmonic curves. All take HSE06's electron–phonon coupling with the bands within 26 meV of the edge, uncorrected for the cell's charge, and a point charge's Sommerfeld factor at HSE06's harmonic mean mass. That analysis is by our own code. There is no spin–orbit coupling, dispersion term, vibrational entropy or narrowing of the gap by vibrations.", "lab_check": {"result": "This kind missed most of the marks that were set before it was compared with measurements. Only its levels passed. The figures are HSE06's, mostly for Si, Ge and GaN, and no gate oxide or silicon nitride was checked.", "levels": "Passed in HSE06 and DD-r²SCAN, and missed in the other two. 55 of 57 were found, and missed by 0.13 eV on average (10% of the gap), and by up to 0.67. DD-r²SCAN's missed by 0.13, HISS's by 0.18 and r²SCAN's by 0.28. Differences within a host missed by 0.14 eV, which is 90% of their mean size, though those over 0.2 eV had the right sign in 93% of pairs. The only three in oxides (Ga₂O₃ and ZnO) were all about 0.4 eV too shallow (34 to 71% of their depth). HSE06's gaps of GaN and AlN are 8% too narrow, and the other hybrids' 5 to 16% too wide. Oxides' gaps may be further off.", "relaxation_energies": "Missed. 20 were too large by 0.17 eV on average (53% of the measured mean), as an offset and not a factor, and the other hybrids' were larger still. In GaN about 0.07 eV of that comes from how the measured ones are defined. Changes within a host were good to 28%, and those over 0.1 eV had the right sign in 96% of pairs. Ten phonon energies were 37% too low, largely as they leave out the ions beyond the cell.", "light": "Missed. All 16 energies were too low, by 0.45 eV on average (17%; DD-r²SCAN's missed by 12% and HISS's by 11%) and by up to 1.3 in ZnO, though changes over 0.2 eV within a host all had the right sign. Ten widths in GaN were within 11% on average, but their order was unreliable.", "cross_sections": "Missed badly. 30 of 44 got a value. The 16 that release under three times their relaxation energy were off by a median factor of 10, and by up to 10⁵. The other 14 were off by a median factor of about 6,000, and by up to 10¹⁰ or more, nearly all too low, as were all 7 at attractive centres.", "barriers": "Missed. The cross-sections' own had a value for only 11, which missed by 0.02 eV on average, or as much as their size. Of the 16 classical barriers on the curves, 8 were under 0.1 eV, and the rest were 0.12 to 2.3 eV. So a high barrier or a small cross-section here doesn't show that the real capture is slow."}, "known_error": "A random sample, of 69 levels of 25 defects, was repeated in HSE06 in a cell about twice as large, at one k-point. In gaps over 2 eV the levels moved by 0.3% of the gap on average, the relaxation energies by 1.5% of their mean and the barriers by 5% of theirs. In narrower gaps those were 1.3%, 7% and 27%, the last mostly in a few cases. Cross-sections typically moved under twofold, but at worst by over 10⁵ (in Ge). By the later, fuller set of those repeats, about one in nine distances between the minima, and one in seven Huang–Rhys factors, moved by 10% or more. Searching 26 crossings in all coordinates changed their barriers by about 20% of their mean, and lowered 5 by over 0.1 eV. In a small cell, VASP's HSE06 repeated 172 sums of the two relaxation energies to 0.3% of their mean in the wider gaps, and to 0.5% in the narrower. In one more it ended in another electronic state, and was 55% higher. A barrier that rests on an extended curve is rough. Searching 47 defects again, with three times the random moves, found a state that was over 0.1 eV lower at 5 of their 154 stable charges (3%), all in oxides.", "definitions": "Q is the mass-weighted distance along the straight line from the higher charge's minimum (x = 0) to the lower's (x = 1). A charge's relaxation energy is its energy at the other's structure above its own minimum. Its phonon energy is from the cell's curvature along Q about that minimum, and its Huang–Rhys factor counts the phonons in its relaxation. A barrier on the curves is the least classical energy at which the two states meet, with the carrier at its band's edge. Tunnelling or a crossing off the line can make a real activation energy far lower, and a repulsive centre's field adds to it. Marcus's is (released − λ)²/4λ, for the mean relaxation energy λ, where the two are within twofold. A capture is inverted if it releases more than the final charge's relaxation energy. Light's energies are vertical ones, between the level and that band's edge. They're given where they lie in the gap and both charges keep the carrier on the defect, and don't show that it glows. A width is at half height, for a Gaussian. It takes one vibration along the line for all those in the cell, and so is narrower than they would give wherever soft and stiff ones both take part. A cross-section is for direct capture by many phonons alone, into one final structure, and is the coefficient over √(3kT/m), with the density-of-states mass. It leaves out capture through excited or hydrogen-like states, other vibrations, Auger capture and light, so a real one can be far larger. The carrier is taken to be in its band, though many oxides trap holes by themselves. A host's atom between the sites, with an empty site beside it, has sometimes just swung aside by about 1 Å, with its bonds whole. A small v is a vacancy.", "notes_with_values_in_HSE06_unless_they_name_another_method": ["In this host HSE06 traps a hole with no defect, about 0.18 eV from its band's edge. So a defect binds one only by as much as its level is deeper than that.", "Some of these results are doubtful; see the notes after them."], "band_gap_eV": {"HSE06": 5.29, "DD-r²SCAN": 6.01, "HISS": 6.14, "r²SCAN": 4.15}, "level_above_valence_band_eV": {"HSE06": 4.59, "DD-r²SCAN": 4.8, "HISS": 5.19, "r²SCAN": 3.59}, "distance_between_the_minima_u½Å": {"HSE06": 7.21, "DD-r²SCAN": 7.28, "HISS": 7.22, "r²SCAN": 7.44}, "longest_move_of_an_atom_Å": {"HSE06": 1.21, "DD-r²SCAN": 1.23, "HISS": 1.24, "r²SCAN": 1.23}, "part_of_each_relaxation_energy_from_ions_beyond_the_cell_eV": 0.27, "states": [{"charge": -1, "net_spin_μB": 0, "structure_in_HSE06": "One N lies 0.64 Å from a 3-fold site of O, with 1 O at 1.46 Å and 3 Zr at 2.10 to 2.16 Å.", "relaxation_energy_eV": {"HSE06": 3.29, "DD-r²SCAN": 3.36, "HISS": 3.6, "r²SCAN": 2.95}, "phonon_energy_meV": {"HSE06": 43, "DD-r²SCAN": 43, "HISS": 45, "r²SCAN": 41}, "Huang_Rhys_factor": {"HSE06": 74.0, "DD-r²SCAN": 74.0, "HISS": 77.0, "r²SCAN": 68.0}}, {"charge": -2, "net_spin_μB": 1, "structure_in_HSE06": "One N lies between the sites, with 3 Zr at 2.12 to 2.18 Å and 6 O at 2.20 to 2.71 Å. Of the host's other atoms, these have drawn together: O–Zr from 3.74 to 2.87 Å.", "relaxation_is_a_rough_one_from_an_extended_curve_in": "HSE06, DD-r²SCAN, HISS and r²SCAN", "relaxation_energy_eV": {"HSE06": 2.9, "DD-r²SCAN": 3.24, "HISS": 3.56, "r²SCAN": 2.56}, "phonon_energy_meV": {"HSE06": 32, "DD-r²SCAN": 33, "HISS": 34, "r²SCAN": 31}, "Huang_Rhys_factor": {"HSE06": 84.0, "DD-r²SCAN": 93.0, "HISS": 100.0, "r²SCAN": 76.0}}], "electron_capture": {"reaction": "N_i(-1) + e⁻ → N_i(-2)", "centre": "repulsive", "energy_released_eV": {"HSE06": 0.7, "DD-r²SCAN": 1.21, "HISS": 0.95, "r²SCAN": 0.56}, "barrier_rests_on_an_extended_curve_in": "HSE06, DD-r²SCAN, HISS and r²SCAN", "Marcus's_barrier_eV": {"HSE06": 0.46, "DD-r²SCAN": 0.33, "HISS": 0.48, "r²SCAN": 0.44}, "absorbed_light_that_frees_the_carrier_eV": {"HSE06": 4.0, "DD-r²SCAN": 4.57, "HISS": 4.55, "r²SCAN": 3.52}, "direct_multiphonon_cross_section_at_300_K_cm²": {"HSE06": "under 1e-24", "DD-r²SCAN": "under 1e-24", "HISS": "under 1e-24", "r²SCAN": "under 1e-24"}, "in_HSE06": {"coupling_eV_per_u½Å": 0.014, "coupling_taken_at": "N_i(-2)", "Sommerfeld_factor_at_300_K": 0.012}}, "hole_capture": {"reaction": "N_i(-2) + h⁺ → N_i(-1)", "centre": "attractive", "energy_released_eV": {"HSE06": 4.59, "DD-r²SCAN": 4.8, "HISS": 5.19, "r²SCAN": 3.59}, "Marcus's_barrier_eV": {"HSE06": 0.18, "DD-r²SCAN": 0.17, "HISS": 0.18, "r²SCAN": 0.06}, "emitted_light_eV": {"HSE06": 1.29, "DD-r²SCAN": 1.44, "HISS": 1.59, "r²SCAN": 0.64}, "its_width_at_0_K_eV": {"HSE06": 0.49, "DD-r²SCAN": 0.48, "HISS": 0.5, "r²SCAN": 0.45}, "doubts_on_the_cross_section": "The coupling along the line is very weak, as it is where symmetry forbids it, so other vibrations, or a band just past the edge, may carry the capture. In HSE06, DD-r²SCAN and r²SCAN the curves cross close to the minimum at which the coupling was taken, where a coupling that is linear in the move vanishes, so the cross-section may be off tenfold or more, mostly by being too small. An attractive centre often captures much faster through its hydrogen-like states.", "direct_multiphonon_cross_section_at_300_K_cm²": {"HSE06": 1e-21, "DD-r²SCAN": 6.7e-23, "HISS": 1.1e-23, "r²SCAN": 1.9e-18}, "its_range_among_the_hybrids_in_decades": 2.0, "in_HSE06": {"coupling_eV_per_u½Å": 0.0017, "coupling_taken_at": "N_i(-2)", "Sommerfeld_factor_at_300_K": 26.0, "coefficient_at_300_K_cm³_per_s": 6.7e-15, "cross_section_cm²": {"150 K": 4.6e-22, "450 K": 3.4e-21}, "its_activation_energy_near_300_K_eV": 0.06}}, "agreement_between_methods": {"the_level_lies": {"in the gap's upper half": "HSE06, DD-r²SCAN, HISS and r²SCAN"}, "the_lower_barrier_on_the_curves_is": {"the hole's": "HSE06 and r²SCAN", "the electron's": "DD-r²SCAN and HISS"}, "the_electron's_capture_is": {"not inverted": "HSE06, DD-r²SCAN, HISS and r²SCAN"}, "the_hole's_capture_is": {"inverted": "HSE06, DD-r²SCAN, HISS and r²SCAN"}, "range_of_λ_among_the_hybrids_as_percent_of_its_mean": 14}, "atoms_in_HSE06": {"orbital_that_takes_the_carrier": "By Löwdin's projections at x = 0.5 and one k-point, which can make like atoms differ, it has 44% on N1 (mostly p), 29% on O1 (mostly p) and 9% on Zr4 (mostly d), and 1% on the half of the atoms that is furthest from the defect.", "bonds_and_near_distances_that_change_most_Å_from_-1_to_-2": ["Zr3–N1 2.158 → 3.318", "Zr4–N1 3.130 → 2.165", "O1–N1 1.461 → 2.196", "O2–Zr6 3.532 → 2.871", "O1–Zr5 2.993 → 3.333", "O8–Zr4 2.156 → 2.446"], "columns": "atom | place at x = 0, in Å from the defect's middle | move to x = 1, in Å | moments at x = 0 and 1, in μB | Bader charges likewise", "nearest_atoms": ["N1 | 0.00 0.00 0.00 | 0.18 0.88 0.81 | 0.00 0.65 | -0.91 -1.22", "O1 | 0.76 -1.03 -0.70 | -0.33 0.23 0.12 | 0.00 0.17 | -0.92 -1.25", "Zr1 | 1.49 1.05 -1.05 | -0.12 0.00 0.11 | 0.00 0.00 | 2.66 2.67", "Zr2 | 1.03 -1.09 1.54 | -0.10 0.06 0.01 | 0.00 0.02 | 2.66 2.65", "Zr3 | -1.38 -1.56 -0.58 | -0.06 -0.07 -0.07 | 0.00 0.00 | 2.67 2.71", "O2 | -0.22 0.28 2.51 | -0.21 -0.48 0.38 | 0.00 0.02 | -1.32 -1.32", "O3 | -0.62 -2.28 1.28 | -0.06 -0.01 -0.04 | 0.00 0.00 | -1.33 -1.33", "O4 | -2.61 -0.01 0.67 | 0.07 -0.07 -0.05 | 0.00 0.01 | -1.38 -1.40", "O5 | -0.18 2.30 -1.43 | -0.05 -0.01 -0.01 | 0.00 0.00 | -1.33 -1.33", "O6 | 2.66 -0.01 0.63 | 0.05 -0.04 0.00 | 0.00 0.00 | -1.39 -1.39", "Zr4 | -1.85 1.46 2.06 | 0.26 -0.14 -0.09 | 0.00 0.03 | 2.73 2.67", "O7 | -0.64 2.92 1.29 | -0.11 0.22 0.09 | 0.00 0.04 | -1.34 -1.32", "Zr5 | 3.70 -1.58 -0.58 | -0.02 0.02 0.00 | 0.00 0.00 | 2.73 2.73", "O8 | -3.41 2.59 3.02 | 0.01 -0.01 0.00 | 0.00 0.00 | -1.39 -1.40", "Zr6 | -2.29 -1.58 4.69 | 0.05 0.04 -0.01 | 0.00 0.00 | 2.73 2.74"]}, "curves_in_HSE06": {"columns": "x | Q in u½Å | the cell's energy in eV above its own minimum, of N_i(-1) | of N_i(-2). Brackets mark a point that the curve leaves out, as one charge's electrons are changing their state there or before it, and a dash one that wasn't obtained.", "points": ["-0.40 | -2.88 | 2.614 | (3.500)", "-0.30 | -2.19 | 1.420 | (2.313)", "-0.21 | -1.52 | 0.627 | (1.525)", "-0.12 | -0.88 | 0.193 | (1.096)", "0.00 | 0.00 | 0.000 | (0.908)", "0.10 | 0.72 | 0.101 | (1.013)", "0.20 | 1.44 | 0.354 | (1.268)", "0.30 | 2.16 | 0.689 | (1.488)", "0.40 | 2.88 | 1.053 | 1.370", "0.50 | 3.60 | 1.408 | 1.107", "0.60 | 4.32 | 1.737 | 0.799", "0.70 | 5.05 | 2.040 | 0.498", "0.80 | 5.77 | 2.337 | 0.241", "0.90 | 6.49 | 2.655 | 0.065", "1.00 | 7.21 | 3.023 | 0.000", "1.15 | 8.28 | 3.674 | 0.161", "1.29 | 9.27 | 4.357 | 0.605", "1.43 | 10.33 | (5.263) | 1.403", "1.59 | 11.45 | – | 2.597"]}, "host_crystal": {"primitive_cell_Å": ["5.1534 0.0000 -0.0098", "0.0000 5.2249 0.0000", "-0.8617 0.0000 5.2606"], "supercell_matrix": [[-1, -2, -1], [1, -2, 1], [-2, 1, 1]], "nearest_image_Å": 12.5, "means_over_directions_in_r²SCAN": {"optical_permittivity": 4.86, "static_permittivity": 20.1, "mean_longitudinal_optical_phonon_meV": 87}, "masses_of_one_band_and_valley_in_HSE06": {"electron": {"density_of_states": 3.1, "harmonic_mean": 1.4}, "hole": {"density_of_states": 3.3, "harmonic_mean": 2.6}}}, "notes_on_the_results": {"notes_with_values_in_HSE06_unless_they_name_another_method": ["At the other charge's structure N_i(-1) has a lower electronic state than the one whose values are given: by 0.13 eV in HSE06 (net spin 0 μB), 0.29 eV in DD-r²SCAN (net spin 0 μB), 0.24 eV in HISS (net spin 0 μB) and 0.21 eV in r²SCAN (net spin 2 μB).", "N_i(-2) is never the lowest charge (a negative U), by at least 0.84 eV: -1 and -3 are equal at 3.75 eV from the valence band's edge.", "In HSE06, DD-r²SCAN, HISS and r²SCAN an atom moves by over 0.6 Å, so one straight vibration describes the change only roughly.", "In DD-r²SCAN and HISS the carrier changes its orbital on the defect between the minima. The curves keep to one orbital, so barriers beyond that change are less sure."]}, "run_times": ["HSE06 relaxation and search for lower electronic states in our DFT code, 3 runs (145 atoms): 24 to 28 s each on one H100.", "HSE06 in our DFT code: both charges' relaxations, the points of both curves, and the searches for lower electronic states (145 atoms): 276 s on one H100.", "HSE06 relaxation of the perfect supercell, and band edges in the primitive cell, in our DFT code (144 atoms): 16 s on one H200.", "HSE06 electron–phonon couplings with the band edges in our DFT code (145 atoms): 91 s on one H100.", "DD-r²SCAN in our DFT code: both charges' relaxations, the points of both curves, and the searches for lower electronic states (145 atoms): 329 s on one H100.", "DD-r²SCAN relaxation of the perfect supercell, and band edges in the primitive cell, in our DFT code (144 atoms): 24 s on one H200.", "HISS in our DFT code: both charges' relaxations, the points of both curves, and the searches for lower electronic states (145 atoms): 374 s on one H100.", "HISS relaxation of the perfect supercell, and band edges in the primitive cell, in our DFT code (144 atoms): 33 s on one H200.", "r²SCAN in our DFT code: both charges' relaxations, the points of both curves, and the searches for lower electronic states (145 atoms): 1,148 s on 32 vCPUs (AMD EPYC 9755).", "r²SCAN relaxation of the perfect supercell, and band edges in the primitive cell, in our DFT code (144 atoms): 12 s on 32 vCPUs (AMD EPYC)."]}